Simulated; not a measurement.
{"formula": "MnPdPt4As", "space_group": "P4/mmm", "property": "relaxed structure and formation energy", "method": {"name": "r²SCAN", "program": "our DFT code", "known_error": "On magnetic metals in our tests, it missed measured formation enthalpies by 0.08 eV per atom and volumes by 2% on average. Its competing phases and elements may have used any of our builds. Put on one zero, their energies agreed within 0.13 meV per atom in nine of ten, but about one magnetic run in fifty ended in another state."}, "notes": ["A learned potential took the relaxation's first steps, and DFT finished it. No distortion of lower symmetry was looked for, except any that an order of spins or orbitals brings, so the crystal may be unstable against one.", "The values with spin–orbit coupling rest on a further run, with no atom moved and the spins started along c. All the others leave it out. In our tests on six compounds, our DFT code and VASP differed by 0.01 eV per atom on average in the coupling's effect on the formation energy.", "The hull is built from a list of measured and predicted phases of these elements, in the same method. Most of those were relaxed by a learned potential and then loosely by DFT, which in a few left the potential's cell as it was.", "In our tests the cohesive energies of 22 transition metals missed by 0.4 eV per atom on average, and a compound carries its elements' errors in proportion.", "The states at the Fermi level are averaged over about 0.1 eV.", "Our list of phases has no other structure of this formula, so none was compared.", "r²SCAN can give a metal moments that are too large, or that the real one lacks, and can choose the wrong order."], "values": {"formation_energy_eV_per_atom": -0.438, "energy_above_hull_meV_per_atom": 17, "cohesive_energy_eV_per_atom": 5.14, "band_gap_eV": 0.0, "states_at_fermi_level_per_eV_per_atom": 0.32, "unenhanced_sommerfeld_coefficient_mJ_per_K2_per_mol_of_atoms": 0.75, "density_g_per_cm3": 15.32, "volume_Å3_per_atom": 15.74, "magnetic_order": "ferromagnetic", "kind_of_order_is_decided_in_this_method": true, "net_moment_μB_per_formula_unit": 4.65, "formation_energy_with_spin_orbit_eV_per_atom": -0.405, "band_gap_with_spin_orbit_eV": 0.0, "states_at_fermi_level_with_spin_orbit_per_eV_per_atom": 0.34, "dimensions_of_bonding": 3, "is_polar": false, "nearest_neighbours_Å": {"Pt–As": 2.52, "Mn–Pt": 2.78, "Pd–Pt": 2.78}, "neighbours": {"Mn": "8 Pt at 2.78 Å and 4 Pd at 2.79 Å [cuboctahedron]", "Pd": "8 Pt at 2.78 Å and 4 Mn at 2.79 Å [cuboctahedron]", "Pt": "2 As at 2.52 Å (103° apart), 2 Mn at 2.78 Å, 2 Pd at 2.78 Å and 5 Pt (4 at 2.79 and 1 at 3.14 Å)", "As": "8 Pt at 2.52 Å [AsPt₈ cube]"}, "shortest_distances_of_other_pairs_Å": {"Mn–Mn": 3.95, "Pd–Pd": 3.95}, "lowest_mixture_of_other_formulas": [{"formula": "MnPt5As", "space_group": "P4/mmm", "share_of_atoms": 0.444, "formation_energy_eV_per_atom": -0.435, "structure_is_from": "OQMD"}, {"formula": "MnPt3", "space_group": "Pm-3m", "share_of_atoms": 0.318, "formation_energy_eV_per_atom": -0.515, "structure_is_from": "the Materials Project"}, {"formula": "Pd3As", "space_group": "I-4", "share_of_atoms": 0.191, "formation_energy_eV_per_atom": -0.368, "structure_is_from": "the Materials Project"}, {"formula": "PtAs2", "space_group": "Pa-3", "share_of_atoms": 0.048, "formation_energy_eV_per_atom": -0.592, "structure_is_from": "the Materials Project"}], "energy_above_that_mixture_meV_per_atom": 17}, "structure": {"cell": {"a": 3.948, "c": 7.069}, "sites": [["Mn", "1a", 0, 0, 0], ["Pd", "1c", 0.5, 0.5, 0], ["Pt", "4i", 0, 0.5, 0.2777], ["As", "1d", 0.5, 0.5, 0.5]], "relaxed_in": "r²SCAN", "before_relaxation": {"source": "a calculated one from the Open Quantum Materials Database", "space_group": "P4/mmm", "cell": {"a": 3.984, "c": 7.096}, "sites": [["Mn", "1a", 0, 0, 0], ["Pd", "1c", 0.5, 0.5, 0], ["Pt", "4i", 0, 0.5, 0.2762], ["As", "1d", 0.5, 0.5, 0.5]]}}, "notes_on_the_results": {"notes": ["The formation energy is relative to antiferromagnetic δ-Mn (lower in r²SCAN than its usual form), fcc Pd (ferromagnetic in r²SCAN, unlike the real metal; the moments lower that metal by about 10 meV per Pd atom), fcc Pt and black As (not its usual form)."]}, "run_times": {"relaxation_and_ground_state": ["The learned potential PET-OMat, first guess at the structure, which DFT may not use (7 atoms): 8 s on 4 vCPUs (AMD EPYC).", "Our DFT code, r²SCAN single point, 10 runs (spin-polarised): from 10 s (7 atoms, 96 k-points) to 30 s (7 atoms, 784 k-points) on 4 vCPUs (AMD EPYC), summing to 3.1 min.", "Our DFT code, r²SCAN single point, 5 runs (spin-polarised): from 11 s (14 atoms, 192 k-points, light settings) to 37 s (28 atoms, 196 k-points) on 16 vCPUs (AMD EPYC), summing to 97 s.", "Our DFT code, r²SCAN relaxation, 4 runs (spin-polarised): from 11 s (7 atoms, 384 k-points, 5 steps) to 65 s (28 atoms, 196 k-points, 4 steps) on 16 vCPUs (AMD EPYC), summing to 1.9 min.", "Our DFT code, r²SCAN relaxation, 2 runs (14 atoms, spin-polarised): 2.9 min (196 k-points, 6 steps) and 3.9 min (392 k-points, 4 steps) on 16 vCPUs (AMD EPYC).", "Our DFT code, r²SCAN relaxation (28 atoms, 196 k-points, spin-polarised, 5 steps): 12 min on 32 vCPUs (AMD EPYC).", "Our DFT code, r²SCAN single point, 3 runs (spin-polarised): from 83 s (14 atoms, 392 k-points) to 11 min (28 atoms, 196 k-points) on 16 vCPUs (AMD EPYC), summing to 13 min.", "Our DFT code, r²SCAN single point with band energies (7 atoms, 784 k-points, bands at 205 k-points, spin-polarised): 13 s on 16 vCPUs (AMD EPYC).", "Our DFT code, r²SCAN single point with density of states (7 atoms, 216 k-points, 1,728-point k-mesh for the density of states, spin-polarised): 11 s on 16 vCPUs (AMD EPYC).", "Our DFT code, r²SCAN+SOC single point with density of states (7 atoms, 216 k-points, 1,728-point k-mesh for the density of states): 27 s on 16 vCPUs (AMD EPYC).", "Together these used 13 vCPU-hours."]}}